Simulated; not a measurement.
{"formula": "BaRu2Si2", "space_group": "I4/mmm", "property": "Mössbauer parameters", "of": {"nucleus": "99Ru"}, "method": {"name": "r²SCAN", "program": "dft", "known_error": "In our tests its isomer shifts missed 11 measured ones by 0.06 mm/s on average, of a range of 1.9."}, "notes": ["The parameters are for atoms at rest. Velocities are for the γ ray of 89.4 keV. The coupling is eQVzz, for the excited level's tabulated quadrupole moment Q of +231 mb (Stone, IAEA, INDC(NDS)-0833, 2021).", "The isomer shift is against Ru metal, from the density at the nucleus by a straight line that is fitted to the measured shifts of 11 sites. Four of those are complex ions, which we calculated in salts of our own choice. We haven't compared this nucleus's calculated couplings with measured ones."], "values": {"sites": {"Ru": {"isomer_shift_mm_per_s": -0.36, "quadrupole_coupling_mm_per_s": 0.69, "Vzz_1e21_V_per_m2": 8.93, "asymmetry": 0, "Vzz_axis": "along c"}}}, "structure": {"cell": {"a": 4.281, "c": 11.293}, "sites": [["Ba", "2a", 0, 0, 0], ["Ru", "4d", 0, 0.5, 0.25], ["Si", "4e", 0, 0, 0.335]], "relaxed_in": "r²SCAN", "starting_structure": "a calculated one, made by putting other elements into a structure from the Materials Project or the Crystallography Open Database and relaxing it with the learned potential PET-OMat"}, "ground_state": {"method": "r²SCAN", "program": "dft", "energy_above_hull_meV_per_atom": 33, "magnetic_order": "none"}, "notes_on_the_results": {"notes": ["By Löwdin's projections, Ru's d orbitals hold 7.57 electrons, and dxy + dx²−y² − (dxz + dyz)/2 − dz² is −0.24, with z along the axis of Vzz. These counts move charge from anions to cations, so they compare only between sites with like neighbours, and to about 0.03 electron. A positive imbalance makes Vzz more positive, but uneven p orbitals, which aren't counted, often outweigh it.", "The remaining notes are on the crystal's structure and ground state.", "The crystal lies 33 meV per atom above another structure of this formula, one built by analogy with a form of BaRu₂Ge₂, in space group Fddd."]}, "run_times": {"this_property": ["r²SCAN single point with electric field gradients, 2 runs (5 atoms): 19 s (1,944 k-points) and 33 s (4,000 k-points) on 4 vCPUs (Intel Xeon).", "r²SCAN single point (5 atoms, 864 k-points): 11 s on 4 vCPUs (Intel Xeon).", "Together these used 4.2 vCPU-minutes."]}}